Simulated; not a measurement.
{"formula": "ZnNiMnTe3", "space_group": "P2_1/m", "property": "band gap", "method": {"name": "HSE06, without phonons or spin–orbit coupling", "program": "dft", "known_error": "In our tests HSE06 left no gap in two magnets that are measured to have one of about 1 eV or more."}, "notes": ["The calculation keeps the crystal's symmetry, so it could miss a gap that needs orbitals or charges to order, or atoms to pair.", "The remaining notes are on the crystal's structure and ground state.", "r²SCAN+rVV10 can give a metal moments that are too large, or that the real one lacks, and can choose the wrong order."], "caution": "The crystal's structure or ground state is in some doubt; see the notes after the results.", "structure": {"cell": {"a": 7.455, "b": 3.972, "c": 10.216, "beta": 104.04}, "sites": [["Zn", "2e", 0.1154, 0.25, 0.0894], ["Ni", "2e", 0.5473, 0.25, 0.4304], ["Mn", "2e", 0.6772, 0.25, 0.6948], ["Te", "2e", 0.0538, 0.25, 0.8181], ["Te", "2e", 0.2401, 0.25, 0.4982], ["Te", "2e", 0.478, 0.25, 0.175]], "relaxed_in": "r²SCAN+rVV10", "starting_structure": "a calculated one from the Open Quantum Materials Database"}, "values": {"band_gap_eV": 0.0}, "ground_state": {"method": "r²SCAN+rVV10", "program": "dft", "energy_above_hull_meV_per_atom": 75, "band_gap_eV": 0.0, "band_gap_with_spin_orbit_eV": 0.0, "magnetic_order": "ferrimagnetic", "kind_of_order_is_decided_in_this_method": false}, "notes_on_the_results": {"notes": ["Neither spin has a gap at the Fermi level in HSE06.", "The remaining notes are on the crystal's structure and ground state.", "The magnetic order is undecided, since the lowest states are too close to rank with confidence."]}, "run_times": {"this_property": ["HSE06 single point with band energies (12 atoms, 70 k-points, bands at 10 k-points, spin-polarised): 1.9 min on 16 vCPUs (AMD EPYC).", "HSE06 single point with band energies (12 atoms, 70 k-points, bands at 10 k-points, spin-polarised): 2.5 min on 32 vCPUs (Intel Xeon).", "PBEsol+U single point, 6 runs (12 atoms, 12 k-points, spin-polarised): 14 to 27 s each on 4 vCPUs (Intel Xeon), summing to 2.0 min.", "PBEsol+U search for the lowest filling of the orbitals (12 atoms, 12 k-points, spin-polarised, light settings): 21 s on 4 vCPUs (Intel Xeon).", "Together these used 2.0 vCPU-hours."]}}